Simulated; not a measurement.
{"formula": "BaY2CuO5", "space_group": "Pnma", "property": "phonon spectrum", "method": {"name": "harmonic phonons by finite displacements in r²SCAN", "program": "The DFT code for the forces and phonopy 4.13 for the interpolation, with our own scripts for the force constants and sums", "known_error": "In our tests of r²SCAN on magnetic insulators, mostly with a U, the highest optical frequency at Γ, without any longitudinal shift, was typically 1% from the measured one and at worst 35% (17 crystals), and the entropy, which lacks the spins' part, up to 22% too low (4)."}, "notes": ["The force constants are from frozen waves at 8 distinct wavevectors, on a superlattice that is at least 11 Å across.", "Its magnetic state has less symmetry than its space group, as has any distortion that comes with it, which can split modes, and where it makes two kinds of one named point, the softer is listed.", "The LO–TO splitting is from Born charges and ε∞ found by perturbation theory with PBEsol+U, on the crystal as relaxed in PBEsol+U, with a U of 7 eV on Cu, so the longitudinal modes and the highest frequency are less sure than the rest.", "The optical frequencies at Γ are without the shift of the longitudinal modes.", "The sums over the modes are given whether or not the crystal survives to each temperature, and leave out anharmonicity, thermal expansion and the spins' part.", "An instability between the calculated wavevectors could be missed, as could a weak one to a uniform strain.", "The Debye temperature is that of a Debye spectrum with the same mean frequency, and can lie far from the usual one, which rests on the sound waves.", "The dispersion's lines are in the reciprocal axes of the conventional cell, and run from Γ up to the wave that doubles the primitive cell. A point with * is interpolated, which is least sure for the lowest branches, and can make a real mode imaginary. At ζ = 0 the longitudinal modes have their shift for that direction. The moments make some equivalent directions unlike. Each line is only one of those, and its indices don't say which. Only the lowest and the highest modes are listed, and … stands for the rest.", "Wavevectors q are in the reciprocal axes of the conventional cell.", "The remaining notes are on the crystal's structure and ground state.", "r²SCAN can choose the wrong magnetic order, or give one to a crystal that really has none."], "caution": "The crystal's structure or ground state is in some doubt; see the notes after the results.", "structure": {"cell": {"a": 12.16, "b": 5.661, "c": 7.154}, "sites": [["Ba", "4c", 0.095, 0.25, 0.0687], ["Y", "4c", 0.2123, 0.25, 0.6146], ["Y", "4c", 0.4258, 0.25, 0.8962], ["Cu", "4c", 0.3394, 0.25, 0.2834], ["O", "4c", 0.3999, 0.25, 0.5816], ["O", "8d", 0.0677, 0.5073, 0.6646], ["O", "8d", 0.228, 0.005, 0.3549]], "relaxed_in": "r²SCAN", "starting_structure": "a measured one from the Crystallography Open Database"}, "values": {"has_imaginary_modes": false, "highest_frequency_cm-1": 606, "optical_frequencies_at_gamma_cm-1": [67, 73, 74, 77, 77, 97, 97, 99, 102, 103, 104, 106, 111, 116, 117, 121, 129, 133, 139, 141, 144, 149, 149, 164, 164, 169, 170, 178, 179, 179, 182, 183, 189, 201, 202, 202, 202, 205, 218, 220, 220, 220, 227, 230, 230, 239, 245, 252, 256, 258, 262, 262, 266, 276, 277, 284, 285, 292, 292, 302, 304, 311, 313, 316, 319, 326, 327, 339, 360, 363, 369, 374, 374, 375, 383, 385, 390, 392, 392, 393, 397, 410, 410, 413, 429, 436, 439, 447, 449, 455, 457, 468, 474, 488, 495, 506, 511, 543, 551, 564, 578, 587, 593, 593, 603], "highest_longitudinal_frequency_at_gamma_cm-1": 606, "frequencies_at_zone_boundary_cm-1": {"q = (1/2, 0, 0)": [40, 40, 48, 48, 73, 73, 81, 81, 90, 90, 102, 102, 109, 109, 110, 110, 116, 116, 117, 117, 132, 132, 140, 140, 141, 141, 162, 162, 170, 170, 182, 182, 185, 185, 190, 190, 202, 202, 202, 202, 220, 220, 224, 224, 228, 228, 234, 234, 242, 242, 244, 244, 252, 252, 265, 265, 275, 275, 292, 292, 294, 294, 309, 309, 311, 311, 321, 321, 330, 330, 353, 353, 363, 363, 381, 381, 381, 381, 390, 390, 396, 396, 396, 396, 412, 412, 434, 434, 442, 442, 447, 447, 459, 459, 482, 482, 495, 495, 532, 532, 550, 550, 575, 575, 590, 590, 602, 602], "q = (0, 0, 1/2)": [63, 63, 73, 73, 77, 77, 85, 85, 86, 86, 100, 100, 103, 103, 114, 114, 116, 116, 116, 116, 136, 136, 142, 142, 154, 154, 157, 157, 168, 168, 172, 172, 174, 174, 182, 182, 192, 192, 214, 214, 218, 218, 218, 218, 236, 236, 240, 240, 244, 244, 251, 251, 260, 260, 265, 265, 274, 274, 287, 287, 290, 290, 297, 297, 307, 307, 324, 324, 330, 330, 366, 366, 369, 369, 380, 380, 382, 382, 385, 385, 393, 393, 400, 400, 402, 402, 417, 417, 446, 446, 460, 460, 474, 474, 483, 483, 492, 492, 539, 539, 547, 547, 567, 567, 588, 588, 602, 602], "q = (0, 1/2, 0)": [70, 70, 70, 70, 81, 81, 83, 83, 90, 90, 102, 102, 114, 114, 119, 119, 130, 130, 148, 148, 152, 152, 155, 155, 157, 157, 159, 159, 175, 175, 192, 192, 198, 198, 199, 199, 202, 202, 212, 212, 212, 212, 221, 221, 226, 226, 229, 229, 255, 255, 256, 256, 272, 272, 274, 274, 287, 287, 294, 294, 299, 299, 304, 304, 324, 324, 341, 341, 344, 344, 367, 367, 370, 370, 383, 383, 389, 389, 400, 400, 402, 402, 408, 408, 420, 420, 424, 424, 442, 442, 452, 452, 472, 472, 479, 479, 510, 510, 526, 526, 537, 537, 548, 548, 564, 564, 591, 591], "q = (1/2, 1/2, 0)": [70, 70, 70, 70, 83, 83, 83, 83, 99, 99, 99, 99, 116, 116, 116, 116, 134, 134, 134, 134, 149, 149, 149, 149, 170, 170, 171, 171, 176, 176, 176, 176, 198, 198, 198, 198, 208, 208, 208, 208, 221, 221, 221, 221, 225, 225, 225, 225, 255, 255, 255, 255, 272, 272, 272, 272, 289, 289, 289, 289, 304, 304, 305, 305, 333, 333, 334, 334, 356, 356, 356, 356, 375, 375, 375, 375, 394, 394, 394, 394, 409, 409, 409, 409, 420, 420, 420, 420, 450, 450, 450, 450, 470, 470, 470, 470, 514, 514, 514, 514, 548, 548, 548, 548, 578, 578, 578, 578], "q = (1/2, 0, 1/2)": [71, 71, 72, 72, 73, 73, 73, 73, 86, 86, 92, 92, 110, 110, 110, 110, 110, 110, 134, 134, 147, 147, 152, 152, 153, 153, 158, 158, 158, 158, 170, 170, 172, 172, 180, 180, 190, 190, 194, 194, 221, 221, 230, 230, 236, 236, 240, 240, 240, 240, 256, 256, 257, 257, 264, 264, 278, 278, 288, 288, 289, 289, 295, 295, 316, 316, 322, 322, 329, 329, 360, 360, 372, 372, 373, 373, 382, 382, 388, 388, 392, 392, 400, 400, 402, 402, 415, 415, 448, 448, 461, 461, 465, 465, 482, 482, 501, 501, 542, 542, 553, 553, 561, 561, 589, 589, 601, 601], "q = (0, 1/2, 1/2)": [74, 74, 75, 75, 82, 82, 86, 86, 102, 102, 104, 104, 117, 117, 123, 123, 130, 130, 130, 130, 139, 139, 144, 144, 165, 165, 172, 172, 173, 173, 193, 193, 195, 195, 200, 200, 203, 203, 205, 205, 215, 215, 226, 226, 230, 230, 238, 238, 246, 246, 250, 250, 258, 258, 271, 271, 287, 287, 290, 290, 312, 312, 316, 317, 328, 328, 346, 346, 351, 351, 356, 356, 378, 378, 381, 381, 385, 385, 392, 392, 392, 393, 408, 408, 423, 423, 428, 428, 443, 443, 454, 454, 455, 455, 469, 469, 519, 519, 528, 528, 536, 536, 558, 559, 568, 569, 582, 582], "q = (1/2, 1/2, 1/2)": [75, 75, 75, 75, 83, 83, 83, 83, 103, 103, 103, 103, 112, 112, 112, 112, 136, 136, 136, 136, 149, 149, 149, 149, 164, 164, 164, 164, 181, 181, 181, 181, 199, 199, 199, 199, 203, 203, 203, 203, 223, 223, 223, 223, 231, 231, 231, 231, 248, 248, 248, 248, 262, 262, 262, 262, 296, 296, 296, 296, 306, 306, 306, 306, 344, 344, 344, 344, 356, 356, 356, 356, 370, 370, 370, 370, 389, 389, 390, 390, 402, 402, 402, 402, 434, 434, 434, 434, 443, 443, 443, 443, 458, 458, 458, 458, 521, 521, 521, 521, 551, 551, 551, 551, 575, 575, 575, 575]}, "dispersion_cm-1": {"(ζ, 0, 0)": {"ζ = 0": [0, 0, 0, 67, 73, 74, 77, 77, 97, 97, 99, 102, 104, 106, 106, 111, 116, "…", 578, 587, 593, 593, 606], "ζ = 1/4*": [20, 26, 42, 59, 63, 74, 76, 85, 95, 96, 102, 102, 103, 107, 109, "…", 576, 588, 592, 597, 605], "ζ = 1/2": [40, 40, 48, 48, 73, 73, 81, 81, 90, 90, 103, 103, 109, 109, 110, 110, 116, 116, 117, 117, 132, 132, 140, 140, 141, 141, 162, 162, 170, 170, "…", 532, 532, 550, 550, 575, 575, 590, 590, 602, 602]}, "(0, ζ, 0)": {"ζ = 0": [0, 0, 0, 67, 73, 74, 77, 77, 97, 97, 102, 103, 104, 106, 109, 111, 116, "…", 578, 587, 593, 593, 603], "ζ = 1/4*": [43, 45, 69, 70, 76, 81, 82, 85, 91, 95, 100, 111, 113, 115, 117, "…", 568, 573, 577, 587, 600], "ζ = 1/2": [70, 70, 70, 70, 81, 81, 83, 83, 90, 90, 102, 102, 114, 114, 119, 119, 130, 130, 148, 148, 152, 152, 155, 155, 157, 157, 159, 159, 175, 175, "…", 526, 526, 537, 537, 548, 548, 564, 564, 591, 591]}, "(0, 0, ζ)": {"ζ = 0": [0, 0, 0, 67, 73, 74, 77, 77, 97, 99, 100, 103, 104, 106, 111, 115, 116, "…", 578, 587, 593, 596, 603], "ζ = 1/4*": [35, 43, 61, 72, 73, 78, 78, 81, 87, 90, 99, 100, 106, 108, 109, "…", 575, 587, 589, 600, 602], "ζ = 1/2": [63, 63, 73, 73, 77, 77, 85, 85, 86, 86, 100, 100, 103, 103, 114, 114, 116, 116, 116, 116, 136, 136, 142, 142, 154, 154, 157, 157, 168, 168, "…", 539, 539, 547, 547, 567, 567, 588, 588, 602, 602]}}, "density_of_states": {"bin_width_cm-1": 40, "percent_of_modes": [0, 5, 9, 10, 10, 10, 9, 8, 5, 10, 7, 6, 3, 4, 5, 0]}, "mean_frequency_cm-1": 287, "mean_frequency_by_element_cm-1": {"Ba": 99, "Y": 199, "Cu": 216, "O": 374}, "debye_temperature_of_the_mean_frequency_K": 550, "widest_gap_cm-1": 0, "zero_point_energy_meV_per_atom": 53.4, "vibrational_free_energy_meV_per_atom": {"50 K": 53, "100 K": 51, "200 K": 40, "298 K": 20, "600 K": -79, "1000 K": -267}, "vibrational_entropy_J_per_K_mol_atoms": {"50 K": 1.6, "100 K": 5.9, "200 K": 15.4, "298 K": 23.0, "600 K": 38.8, "1000 K": 51.2}, "isochoric_heat_capacity_J_per_K_mol_atoms": {"50 K": 3.6, "100 K": 9.6, "200 K": 17.4, "298 K": 20.8, "600 K": 23.8, "1000 K": 24.5}, "isochoric_specific_heat_at_298_K_J_per_g_K": 0.409, "mean_on_site_force_constant_N_per_m": {"Ba": 95, "Y": 240, "Cu": 209, "O": 146}, "rms_displacement_along_one_axis_at_298_K_Å": {"Ba": 0.085, "Y": 0.062, "Cu": 0.068, "O": 0.083}, "rms_displacement_along_one_axis_at_0_K_Å": {"Ba": 0.037, "Y": 0.034, "Cu": 0.038, "O": 0.058}, "rms_displacement_by_axis_at_298_K_Å": {"Ba": {"a": 0.08, "b": 0.081, "c": 0.094}, "Y": {"a": 0.061, "b": 0.062, "c": 0.063}, "Cu": {"a": 0.068, "b": 0.064, "c": 0.071}, "O": {"a": 0.081, "b": 0.082, "c": 0.085}}}, "measured": ["The measured standard entropy is 23.27 J/(K·mol of atoms), at 298.15 K, from the measured heat capacity (Antončík et al., Materials, 2019).", "A measured entropy includes any share of the spins and of the conduction electrons, and what expansion adds, which a value at a fixed volume leaves out.", "Measured: standard entropy 209.4 J/(mol K) (orthorhombic Pnma, ceramic, 298 K, integration of measured heat capacity)."], "ground_state": {"method": "r²SCAN", "program": "dft", "energy_above_hull_meV_per_atom": 0, "magnetic_order": "antiferromagnetic"}, "notes_on_the_results": {"notes": ["The zone's boundary is listed only where a wave doubles the cell. The softest mode there has 37% of its kinetic energy on Y, 33% on Ba, 17% on O and 13% on Cu, and moves the atoms mostly along b.", "The spectrum has no gap wider than 6 cm⁻¹.", "The forces are those of its calculated antiferromagnetic order at 0 K.", "The remaining notes are on the crystal's structure and ground state.", "Without a U, the gap in r²SCAN of a compound with moments on an open d shell can be several times too narrow."]}, "run_times": {"this_property": ["r²SCAN single point, 248 runs (spin-polarised): from 48 s (72 atoms, 24 k-points) to 3.4 min (144 atoms, 12 k-points) on 16 vCPUs (AMD EPYC), summing to 8.4 h.", "PBEsol+U single point, 3 runs (72 atoms, spin-polarised): from 20 s (16 k-points) to 74 s (48 k-points) on 16 vCPUs, summing to 2.1 min.", "PBEsol+U search for the lowest filling of the orbitals (72 atoms, 4 k-points, spin-polarised, light settings): 45 s on 4 vCPUs (AMD EPYC).", "PBEsol+U relaxation (72 atoms, 16 k-points, spin-polarised, 5 steps): 43 s on 16 vCPUs (AMD EPYC).", "PBEsol+U single point with band energies, 3 runs (72 atoms, 48 k-points, spin-polarised): from 71 s (bands at 11 k-points) to 8.4 min (bands at 56 k-points) on 16 vCPUs, summing to 11 min.", "PBEsol+U DFPT permittivity and Born charges with their ground state (72 atoms, 16 k-points, further k-points of its own for the field's response, spin-polarised): 12 min on 16 vCPUs (AMD EPYC).", "phonopy, phonon spectrum and thermal properties from given force constants (36 atoms): 9 s on 4 vCPUs (AMD EPYC).", "phonopy, phonon density of states from given force constants (36 atoms): 3 s on 4 vCPUs (AMD EPYC).", "phonopy, phonon dispersion from given force constants (36 atoms): 3 s on 4 vCPUs (AMD EPYC).", "Together these used 141 vCPU-hours."]}}